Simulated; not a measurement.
{"formula": "C4H8CuN4O8", "space_group": "C2/c", "property": "relaxed structure and formation energy", "method": {"name": "r²SCAN+rVV10", "program": "dft", "known_error": "On molecular and organic crystals with hydrogen in our tests, none with a Hubbard U, it put 14 formation energies 0.1 eV per atom below their measured enthalpies, and made volumes 5% too small, on average. Its competing phases and elements may have used any of our builds. Put on one zero, their energies agreed within 0.13 meV per atom in nine of ten, but about one magnetic run in fifty ended in another state."}, "notes": ["The hull is built from a list of measured and predicted phases of these elements, in the same method. Most of those were relaxed by a learned potential and then loosely by DFT, which in a few left the potential's cell as it was.", "In our tests the cohesive energies of 22 transition metals missed by 0.4 eV per atom on average, and a compound carries its elements' errors in proportion.", "The formation energy leaves out zero-point energy, which matters with so much hydrogen.", "An organic compound can lie far above the hull and still keep, since its bonds change only over high barriers.", "The groups are judged by their atoms' distances, and leave out bonds to metals.", "A label such as C1 counts that element's sites, in the structure's order.", "The formation energy is relative to fcc Cu, graphite, O₂ molecules, N₂ molecules and H₂ molecules.", "Our list of phases has no other structure of this formula, so none was compared.", "r²SCAN binds monovalent Cu in oxides too weakly against divalent Cu and the metal, by about 0.1 eV for each Cu atom in our test against measurement. So it makes Cu₂O unstable against CuO and Cu, though the real one is stable.", "Without a U, the gap in r²SCAN+rVV10 of a compound with moments on an open d shell can be several times too narrow.", "r²SCAN+rVV10 can choose the wrong magnetic order, or give one to a crystal that really has none."], "structure": {"cell": {"a": 11.714, "b": 11.385, "c": 7.411, "beta": 112.22}, "sites": [["Cu", "4c", 0.25, 0.25, 0], ["C", "4e", 0, 0.0297, 0.25], ["C", "4e", 0, 0.7945, 0.25], ["C", "8f", 0.1005, 0.0333, 0.8718], ["O", "8f", 0.1307, 0.2352, 0.5043], ["O", "8f", 0.1329, 0.4165, 0.415], ["O", "8f", 0.1394, 0.3641, 0.0621], ["O", "8f", 0.1977, 0.3734, 0.7218], ["N", "8f", 0.101, 0.1509, 0.8678], ["N", "8f", 0.1537, 0.3393, 0.5477], ["H", "4e", 0, 0.1246, 0.25], ["H", "4e", 0, 0.6998, 0.25], ["H", "8f", 0.1393, 0.4452, 0.0145], ["H", "8f", 0.1395, 0.3709, 0.1948], ["H", "8f", 0.1819, 0.0094, 0.4737]], "relaxed_in": "r²SCAN+rVV10", "before_relaxation": {"source": "a measured one from the Crystallography Open Database", "space_group": "C2/c", "cell": {"a": 12.408, "b": 11.511, "c": 7.518, "beta": 114.99}, "sites": [["Cu", "4c", 0.25, 0.25, 0], ["C", "4e", 0, 0.0262, 0.25], ["C", "4e", 0, 0.7939, 0.25], ["C", "8f", 0.0999, 0.0363, 0.8673], ["O", "8f", 0.1341, 0.2354, 0.5058], ["O", "8f", 0.1361, 0.4147, 0.4194], ["O", "8f", 0.1507, 0.364, 0.0687], ["O", "8f", 0.1974, 0.3711, 0.726], ["N", "8f", 0.1007, 0.1528, 0.8646], ["N", "8f", 0.1554, 0.3379, 0.5499], ["H", "4e", 0, 0.1, 0.25], ["H", "4e", 0, 0.707, 0.25], ["H", "8f", 0.146, 0.432, 0.029], ["H", "8f", 0.151, 0.368, 0.172], ["H", "8f", 0.169, 0.002, 0.447]]}}, "values": {"formation_energy_eV_per_atom": -0.431, "energy_above_hull_meV_per_atom": 460, "cohesive_energy_eV_per_atom": 4.26, "band_gap_eV": 1.5, "gap_is_direct": true, "least_direct_gap_eV": 1.5, "density_g_per_cm3": 2.2, "volume_Å3_per_atom": 9.15, "magnetic_order": "antiferromagnetic", "kind_of_order_is_decided_in_this_method": true, "net_moment_μB_per_formula_unit": 0.0, "covalent_groups_of_non_metals_per_formula_unit": {"C4H4N2": 1, "NO3": 2, "H2O": 2}, "dimensions_of_bonding": 1, "is_polar": false, "nearest_neighbours_Å": {"O–H": 0.99, "C–H": 1.08, "O–N": 1.23, "C–N": 1.33, "Cu–N": 2.0}, "neighbours": {"Cu": "2 N at 2.00 Å and 4 O (2 at 2.01 and 2 at 2.38 Å) [CuN₂O₄ octahedron, uneven bonds, angles 81 to 99°]", "C1": "1 H at 1.08 Å and 2 C at 1.38 Å (C–C–C 117°)", "C2": "1 H at 1.08 Å and 2 N at 1.33 Å (N–C–N 124°)", "C3": "1 H at 1.08 Å, 1 N at 1.34 Å and 1 C at 1.38 Å (N–C–C 121°)", "O1 and O2": "1 N at 1.23 to 1.27 Å", "O3": "2 H at 0.99 Å (106° apart) and 1 Cu at 2.01 Å", "O4": "1 N at 1.26 Å and 1 Cu at 2.38 Å (N–O–Cu 125°)", "N1": "2 C at 1.33 and 1.34 Å (118° apart) and 1 Cu at 2.00 Å", "N2": "3 O (1 at 1.23, 1 at 1.26 and 1 at 1.27 Å)", "H1, H2 and H5": "1 C at 1.08 Å", "H3 and H4": "1 O at 0.99 Å, facing 1 O at 1.73 to 1.74 Å (O–H···O 167 to 176°)"}, "lowest_mixture_of_other_formulas": [{"formula": "NH4HCO3", "space_group": "Pccn", "share_of_atoms": 0.533, "formation_energy_eV_per_atom": -0.965, "structure_is_from": "the Materials Project"}, {"formula": "C3H3O3N3", "space_group": "C2/c", "share_of_atoms": 0.213, "formation_energy_eV_per_atom": -0.711, "structure_is_from": "the Materials Project"}, {"formula": "CO2", "space_group": "Pa-3", "share_of_atoms": 0.16, "formation_energy_eV_per_atom": -1.384, "structure_is_from": "the Materials Project"}, {"formula": "N2", "space_group": "P4_2/mnm", "share_of_atoms": 0.053, "formation_energy_eV_per_atom": -0.047, "structure_is_from": "the Materials Project"}, {"formula": "Cu", "share_of_atoms": 0.04}], "energy_above_that_mixture_meV_per_atom": 460}, "measured": ["Measured at 294 K: a = 12.408 Å, b = 11.511 Å, c = 7.518 Å and β = 114.99° (Yasui et al., Acta Crystallographica B, 2001; COD 2103679). The relaxed volume is 6.0% smaller. In the measured cell, the relaxed fractional coordinates put every atom but H within 0.13 Å of its measured place, and every H within 0.29 Å. A measured place of H is often rough, above all where it was found with X-rays, which hardly see H and put it too near the atom that it is bonded to."], "notes_on_the_results": {"notes": ["DFT reaches this structure both by itself and after a learned potential has taken the relaxation's first steps. No distortion of lower symmetry was looked for, except any that an order of spins or orbitals brings, so the crystal may be unstable against one.", "Its volume ends 6% smaller than in the measured structure from which it began. The calculation leaves out thermal and zero-point expansion.", "Through its 4 O, Cu shares corners with 2 N. Through its 3 O, N2 shares a corner with 1 Cu. That count leaves out C.", "The strongest bonds, judged by their lengths, form chains, and the shortest contact between those is O–H at 1.73 Å. Between atoms other than H it is O–O at 2.71 Å.", "The band gap is direct, at the zone-boundary point k = (0.5, 0.5, 0). The valence bands are as high at the zone-boundary point k = (0, 1, 0), to within 0.01 eV. Here k is in the reciprocal axes of the conventional cell."]}, "run_times": {"relaxation_and_ground_state": ["The learned potential PET-MAD, first guess at the structure, which DFT may not use (50 atoms): 19 s on 4 vCPUs (Intel Xeon).", "r²SCAN+rVV10 single point, 14 runs: from 7 s (50 atoms, 24 k-points, light settings) to 30 s (100 atoms, 12 k-points, spin-polarised, light settings) on 16 vCPUs (AMD EPYC), summing to 3.6 min.", "r²SCAN+rVV10 relaxation, 4 runs (50 atoms, spin-polarised): from 34 s (24 k-points, 10 steps) to 58 s (96 k-points, 3 steps) on 16 vCPUs (AMD EPYC), summing to 2.9 min.", "r²SCAN+rVV10 single point with band energies, 2 runs (50 atoms, 96 k-points, spin-polarised): 69 s (bands at 76 k-points) and 79 s (bands at 111 k-points) on 16 vCPUs (AMD EPYC).", "Together these used 2.4 vCPU-hours."]}}